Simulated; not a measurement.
{"step": "CHNH2* → NH2* + CH*", "face": "γ-TiAl(110)", "about": "Part of a network of reactions for the thermal atomic layer deposition of TiAl on itself. The slab was cut from the crystal at rev-vdW-DF2's lattice (a = 2.808, c = 4.064 Å), and is 8.4 Å thick, with its lowest 57% of atoms held and Al outermost. Its indices are those of the usual four-atom cell, whose a is √2 times that one. In rev-vdW-DF2 it had the lowest surface energy, by only 1 to 3%, of 8 endings of 5 low-index faces that aren't polar, each in its smallest cell, at chemical potentials midway between those of the film's equilibria with its two neighbouring solids. In rev-vdW-DF2's tests of this slab with Cl, CO and an adatom, a finer k-mesh than the energies' moved an energy of adsorption by up to 0.02 eV (1.3%), a wider cell (where the site was the same) by 0.02 eV (1.4%), and more held layers by 0.09 eV (6.0%), where the percentages are of those energies' mean size. The film is taken to be this form of the crystal, though it may grow in another, or be amorphous. The clean slab has no moment in rev-vdW-DF2, but r²SCAN+rVV10 has a magnetic state that is 5 meV an atom lower, which isn't used.", "method": "Plane-wave PAW DFT in our DFT code. rev-vdW-DF2 made the structures and vibrations, from starts that learned potentials proposed, and r²SCAN+rVV10, optB88-vdW and RPBE are single points on those structures. optB88-vdW is close kin to rev-vdW-DF2, so their agreement shows little, and RPBE has no dispersion, so it binds large fragments too weakly. A star marks what is adsorbed. Each fragment is alone in its cell on a clean face, where a film that grows is crowded and rough. Energies are electronic, with no zero-point energy unless they say so. The slab is Al48Ti36, with its lowest 48 atoms held, in a cell of 1.37 nm² by 25 Å, with a dipole correction. Its k-mesh is 2×2 shifted for structures and 3×3 for energies, which are extrapolated from a Gaussian smearing of 0.2 eV. Each energy had a search for lower electronic states. rev-vdW-DF2's also tested for a magnet, and the other methods have spin only where it found one. Wavenumbers are with the slab held still, so by the reduced mass the stretch of a bond to one of its atoms is too low, by up to about half where that atom is much the lighter. Reactants and products are each at their lowest found, and apart, from runs that aren't among those timed here. Atoms count as bonded within 1.22 times the sum of their covalent radii plus 0.1 Å, and hollows of different stacking aren't told apart.", "search": "The learned potential PET-MAD began 18 scans and 40 guesses with the bonds half made, and refined the lowest, which it also tried at 24 other places. Another learned potential climbed from 32 copies of the lowest tops. DFT tried 1 of the lowest paths, and a lower one may exist. Moves between sites and conformers are taken to be faster than the step. One calculator jumped between all these structures, which is the likely cause of any warning on its trajectory's energy.", "known_errors": ["Against 15 barriers of small molecules on Ru, Rh, Ir and NiAl, derived from measurements (three are those of functionals that match molecular beams, one of them RPBE), the mean absolute error was 0.41 eV (46% of the mean size) in rev-vdW-DF2, 0.50 (55%) in r²SCAN+rVV10, 0.35 (39%) in optB88-vdW and 0.16 (18%) in RPBE. On average rev-vdW-DF2 put the 7 from the gas 0.56 eV (77%) too low, the 5 splittings on the surface 0.29 eV (31%) too low and the 3 recombinations 0.28 eV (22%) too high. In rev-vdW-DF2, 29 differences between them of over 0.2 eV (0.87 on average) were 58% off, and 86% had the right sign. So rev-vdW-DF2 missed our pass mark (0.2 eV and 25%, with differences under 50% off and 85% right in sign). RPBE met it. Trends between faces are barely tested. No measured case had a halogen, a precursor or a large ligand, or was on Mo or a silicide.", "A random 162 steps were searched again on PET-MAD alone, about three times as hard and from another seed. In rev-vdW-DF2 its top was over 0.1 eV lower (about 14% of a typical barrier) in 24, and that much higher in 11. Only 10 of the lower ones were converged saddles that lead to the products, and those were at most 0.5 eV lower.", "As a test of the program alone, VASP made r²SCAN+rVV10 single points on the same structures for 1099 steps of smaller fragments without spin. Its barriers differed from our DFT code's by a mean 0.004 eV (0.6% of their mean size), and by at most 0.03."], "outcome": "The top is a saddle that was converged on DFT's forces, with a negative curvature along its mode. DFT relaxations from its two sides gave the structures before and after it. Those could stop at 0.05 eV/Å, so either may be a shelf and no true minimum.", "top_above_the_reactants_eV": {"rev-vdW-DF2": 0.5, "r²SCAN+rVV10": 0.53, "optB88-vdW": 0.45, "RPBE": 0.47, "range": "0.08 eV, 16% of their mean size (0.08 eV without RPBE)"}, "reaction_energy_eV": {"rev-vdW-DF2": -1.34, "r²SCAN+rVV10": -1.46, "optB88-vdW": -1.44, "RPBE": -1.35, "range": "0.12 eV, 9% of their mean size (0.12 eV without RPBE)", "signs": "agree"}, "rates": {"about": "By transition-state theory, at kT/h over the highest in free energy of the top and the two sides, with no tunnelling, diffusion or count of equivalent paths. Where two fragments meet, a constant is per site, and is to be multiplied by both coverages. The adsorbate's atoms vibrate harmonically on a rigid slab, with imaginary modes and those under 50 cm⁻¹ raised to that, which understates the entropy of what is loosely bound.", "°C": [200, 300, 400], "forward": {"rev-vdW-DF2_zero_point_change_to_the_top_eV": -0.09, "rev-vdW-DF2_prefactor_over_the_top_at_300_°C_per_s": "1.0e+13", "log10_rate_constant_per_s": {"rev-vdW-DF2": [8.5, 9.3, 10.0], "r²SCAN+rVV10": [8.2, 9.1, 9.7], "optB88-vdW": [9.1, 9.8, 10.4], "RPBE": [8.8, 9.6, 10.2], "range": [0.9, 0.7, 0.7], "range_without_RPBE": [0.9, 0.7, 0.7]}}, "backward": {"rev-vdW-DF2_zero_point_change_to_the_top_eV": -0.02, "rev-vdW-DF2_prefactor_over_the_top_at_300_°C_per_s": "4.2e+12", "log10_rate_constant_per_s": {"rev-vdW-DF2": [-6.8, -3.4, -1.0], "r²SCAN+rVV10": [-8.4, -4.7, -2.1], "optB88-vdW": [-7.3, -3.8, -1.3], "RPBE": [-6.6, -3.2, -0.9], "range": [1.8, 1.5, 1.2], "range_without_RPBE": [1.6, 1.3, 1.1]}}}, "in_rev-vdW-DF2": {"apart": {"CHNH2*": "C to 2 Al and 2 Ti; H to 1 Ti; N to 1 Al", "CH*": "C to 2 Al and 2 Ti", "NH2*": "N to 2 Al"}, "along_the_path": {"before": {"eV_against_the_top_on_the_structures_mesh": -0.5, "parting_C1–N3_Å": 1.51, "bonded": "C to 2 Al and 2 Ti; H to 1 Ti; N to 1 Al"}, "top": {"eV_against_the_top_on_the_structures_mesh": 0.0, "parting_C1–N3_Å": 2.02, "bonded": "C to 2 Al and 2 Ti; H to 1 Ti; N to 1 Al"}, "after": {"eV_against_the_top_on_the_structures_mesh": -1.94, "parting_C1–N3_Å": 2.94, "bonded": "C to 2 Al and 2 Ti; N to 2 Al"}}, "at_the_top": {"bonds_to_the_slab_Å": {"C1–Ti(s)": [2.06, 2.15], "C1–Al(s)": [2.1, 2.2], "H2–Ti(s)": [1.97], "N3–Al(s)": [1.92]}, "own_bonds_Å": {"C1–H2": 1.15, "N3–H4": 1.02, "N3–H5": 1.03}, "bader_charge_e": -2.0, "bader_charges_e": {"C1": -1.47, "H2": -0.03, "N3": -1.21, "H4": 0.36, "H5": 0.35}, "work_function_eV": {"clean": 4.29, "with_it": 3.96}, "d_band_centre_of_the_bonded_atoms_when_clean_eV": 1.13, "largest_move_of_a_slab_atom_Å": 0.31, "wavenumbers_cm-1": "382i 149 315 428 457 459 604 628 649 666 1210 1490 2422 3347 3473", "structure_Å": "C1 0.00 0.00 0.30; H2 0.06 -1.10 0.62; N3 -1.20 0.17 1.91; H4 -0.90 1.05 2.31; H5 -1.08 -0.59 2.60; Ti(s) -0.07 1.39 -1.22; Ti(s) -0.11 -1.42 -1.32; Al(s) -2.20 0.09 0.28; Al(s) 2.09 0.09 0.10"}}, "run_times": ["a search for a fragment's poses with the learned potential PET-MAD (89 atoms): 177 s on 16 vCPUs (AMD EPYC).", "a search for a step's saddles with the learned potential PET-MAD (89 atoms): 940 s on 16 vCPUs (AMD EPYC).", "rev-vdW-DF2 search for a saddle and its ends in our DFT code, with the learned potential PET-MAD choosing the steps (89 atoms): 2,007 s on 16 vCPUs (AMD EPYC).", "rev-vdW-DF2 relaxation of a slab in our DFT code (84 atoms): 24 s on 16 vCPUs (AMD EPYC).", "rev-vdW-DF2 single point on a slab in our DFT code, with a search for lower electronic states, 3 runs (84 to 89 atoms): 22 to 1,097 s each on 16 vCPUs (AMD EPYC, Intel Xeon).", "r²SCAN+rVV10 single point on a slab in our DFT code, with a search for lower electronic states, 2 runs (84 to 89 atoms): 85 to 140 s each on 16 vCPUs (AMD EPYC).", "optB88-vdW single point on a slab in our DFT code, with a search for lower electronic states, 2 runs (84 to 89 atoms): 35 to 51 s each on 16 vCPUs (AMD EPYC).", "RPBE single point on a slab in our DFT code, with a search for lower electronic states, 2 runs (84 to 89 atoms): 26 to 32 s each on 16 vCPUs (AMD EPYC).", "searches for saddles and their ends with a learned potential, and not DFT (89 atoms): 6 s on one shared H100.", "rev-vdW-DF2 force constants of an adsorbate by finite differences in our DFT code (89 atoms): 1,180 s on 16 vCPUs (Intel Xeon)."]}